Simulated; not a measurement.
{"fragment": "Si", "formula": "Si", "covered_by": "Si*, 6 in the cell, or 4.8 a nm²", "face": "tetragonal MoSi₂(112)", "about": "Part of a network of reactions for the thermal atomic layer deposition of MoSi2 on itself. The slab was cut from the crystal at rev-vdW-DF2's lattice (a = 3.215, c = 7.867 Å), and is 8.3 Å thick, with its lowest 57% of atoms held and Si outermost. In rev-vdW-DF2 it had the lowest surface energy of 19 endings of 9 low-index faces that aren't polar, each in its smallest cell, at chemical potentials midway between those of the film's equilibria with its two neighbouring solids. In rev-vdW-DF2's tests of this slab with Cl, CO and an adatom, a finer k-mesh than the energies' moved an energy of adsorption by up to 0.02 eV (1.8%), a wider cell (where the site was the same) by 0.03 eV (2.3%), and more held layers by 0.09 eV (7.4%), where the percentages are of those energies' mean size. Its outer atoms shift off their symmetric places, in patterns that lie within 0.02 eV a cell of one another. The film is taken to be this form of the crystal, though it may grow in another, or be amorphous.", "method": "Plane-wave PAW DFT in our DFT code. rev-vdW-DF2 made the structures and vibrations, from starts that learned potentials proposed, and r²SCAN+rVV10, optB88-vdW and RPBE are single points on those structures. optB88-vdW is close kin to rev-vdW-DF2, so their agreement shows little. RPBE has no dispersion, so it binds large fragments too weakly, to the slab and to each other. A star marks what is adsorbed. Energies are electronic, with no zero-point energy unless they say so. PET-MAD ran with D3 dispersion. The slab is Mo24Si60, with its lowest 48 atoms held, in a cell of 1.24 nm² by 22.5 Å, with a dipole correction. Its k-mesh is 2×2 shifted for structures and 3×3 for energies, which are extrapolated from a Gaussian smearing of 0.2 eV. Each energy had a search for lower electronic states. rev-vdW-DF2's also tested for a magnet, and the other methods have spin only where it found one. In a bond or a structure the slab's atoms are marked (s) and the layer's (l), and z is from the slab's highest atom under the layer alone. Atoms count as bonded within 1.22 times the sum of their covalent radii plus 0.1 Å, and hollows of different stacking aren't told apart. Wavenumbers are with the slab held still, so by the reduced mass the stretch of a bond to one of its atoms is too low, by up to about half where that atom is much the lighter. The layer is held still too, so the stretch of a heavy atom's bond to one of its light atoms can be several times too low. The layer serves as the surface. Its atoms stay near their places in the lowest arrangement found in which all touch the slab, and none of the slab's moves by over about 1.8 Å. Each energy is taken against that layer alone. Whatever the equation names is added to the whole layer. Whether such a layer would form, or last at a process's temperature, isn't tested here.", "the_layer_alone_in_rev-vdW-DF2": {"copies_by_their_bonds": {"Si to 5 Si": 2, "Si to 1 Mo and 4 Si": 2, "Si to 1 Mo and 2 Si": 2}, "contacts_of_bonding_length_between_copies": {"Si–Si": 2}, "it_rebuilds_the_face": "It moves atoms of the slab by up to about 1.3 Å."}, "known_errors": ["Against 9 binding energies of H, O and small molecules on Ru, Rh and Ir, derived from measurements, the mean absolute error was 0.33 eV (29% of the mean size) in rev-vdW-DF2, 0.49 (43%) in r²SCAN+rVV10, 0.33 (29%) in optB88-vdW and 0.29 (25%) in RPBE. In rev-vdW-DF2, all of them were too strong. RPBE's error is mostly that of NH₃ and two alkanes, which it binds too weakly or not at all. In rev-vdW-DF2, 7 differences between them of over 0.2 eV (0.61 on average) were 25% off, and 100% had the right sign. So rev-vdW-DF2 missed our pass mark (0.2 eV and 25%, with differences under 50% off and 85% right in sign). Trends between faces are barely tested. No measured case had a halogen, a precursor or a large ligand, or was on Mo or a compound.", "No measured case had B, Si, P, a bare cluster or a C–C scission, and the error in an energy of formation grows with each atom.", "That check is of clean faces. Among spectators only two values were checked, water's binding among O on Ru and CO's barrier to burning among O on Rh (with 0.44 of a layer, against the measured 0.5), and the mean absolute error was 0.18 eV (20% of the mean size) in rev-vdW-DF2, 0.33 (37%) in r²SCAN+rVV10, 0.18 (21%) in optB88-vdW and 0.27 (30%) in RPBE. These are too few for a pass.", "A lower arrangement may exist. A fragment that is no step's reactant has seldom had such a start.", "Of 161 random states and tops on covered faces, a search twice as long from another seed found one lower by over 0.1 eV for 29 (18%), by 1.12 eV at most, and only a higher one for 25. It found one for 1 of the 2 that had none.", "In 14 random cases with no spin in the narrower cells, VASP's r²SCAN+rVV10 gave the saddles' heights over their two ends within 0.008 eV of this program's on average (1.0% of their mean size), and 0.04 eV at worst."], "search": "The learned potential PET-MAD relaxed 32 starts. Another learned potential relaxed the lowest again, with more starts. DFT relaxed 5 of the proposed structures.", "reaction": "SiH4(g) → Si* + 2 H2(g)", "its_energy_eV": {"covered": {"rev-vdW-DF2": -0.22, "r²SCAN+rVV10": -0.11, "optB88-vdW": -0.03, "RPBE": 0.05, "range": "0.27 eV, 263% of their mean size (0.19 eV without RPBE)", "signs": "differ, but only by RPBE's"}, "clean": {"rev-vdW-DF2": -0.19, "r²SCAN+rVV10": -0.07, "optB88-vdW": -0.02, "RPBE": 0.02}}, "rise_from_the_clean_face_eV": {"rev-vdW-DF2": -0.03, "r²SCAN+rVV10": -0.04, "optB88-vdW": -0.01, "RPBE": 0.03, "range": "0.07 eV, of values near zero (0.03 eV without RPBE)", "signs": "too near zero to tell"}, "in_rev-vdW-DF2": {"bonded": "Si to 1 Mo and 5 Si", "bonded_on_the_clean_face": "Si to 1 Mo and 4 Si", "bonds_to_the_slab_Å": {"Si1–Si(s)": [2.4, 2.54, 2.64, 2.68, 2.81], "Si1–Mo(s)": [2.9]}, "bader_charge_e": -0.01, "work_function_eV": {"the_layer_alone": 4.69, "with_it": 4.67}, "wavenumbers_cm-1": "170 210 257", "structure_Å": "Si1 0.00 0.00 -0.06; Si(s) -0.32 0.24 -2.66; Mo(s) 2.07 -0.53 -2.03; Si(s) -1.89 -1.43 -1.30; Si(s) 1.24 1.83 -1.31; Si(s) -2.58 0.92 -0.67; Si(s) 0.67 -2.26 -0.49"}, "doubts": ["Some of these results are doubtful; see the notes after them."], "notes_on_the_results": {"doubts": ["In rev-vdW-DF2 1 of 5 starts of Si* didn't stay as they were. The lowest of those moved an atom of the surface by 1.7 Å, 0.16 eV below the given state, which may be short-lived."]}, "run_times": ["a search for a fragment's layers with the learned potential PET-MAD (113 atoms): 2,237 s on 16 vCPUs (AMD EPYC).", "anneals by molecular dynamics, and relaxations with a learned potential, and not DFT (90 atoms): 130 s on one shared H100.", "relaxations with a learned potential, and not DFT, 2 runs (90 to 91 atoms): 1 to 6 s each on one shared H100.", "rev-vdW-DF2 relaxation of a slab in our DFT code, 10 runs (90 to 91 atoms): 42 to 214 s each on 16 vCPUs (AMD EPYC, Intel Xeon).", "rev-vdW-DF2 single point on a slab in our DFT code, with a search for lower electronic states, 5 runs (90 to 91 atoms): 14 to 187 s each on 16 vCPUs (AMD EPYC).", "a search for a fragment's poses with the learned potential PET-MAD (91 atoms): 109 s on 16 vCPUs (AMD EPYC).", "r²SCAN+rVV10 single point on a slab in our DFT code, with a search for lower electronic states, 2 runs (90 to 91 atoms): 160 to 186 s each on 16 vCPUs (Intel Xeon).", "optB88-vdW single point on a slab in our DFT code, with a search for lower electronic states, 2 runs (90 to 91 atoms): 33 to 41 s each on 16 vCPUs (AMD EPYC, Intel Xeon).", "RPBE single point on a slab in our DFT code, with a search for lower electronic states, 2 runs (90 to 91 atoms): 25 to 34 s each on 16 vCPUs (AMD EPYC, Intel Xeon).", "rev-vdW-DF2 force constants of an adsorbate by finite differences in our DFT code (91 atoms): 60 s on 16 vCPUs (AMD EPYC)."]}